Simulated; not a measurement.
{"formula": "NdCuS2", "space_group": "P2_1/c", "property": "point defect", "of": {"defect": "Zr on Nd's site"}, "method": {"name": "DD-RSH-CAM supercell at one k-point, with the atoms held where r²SCAN left them after a search in PBEsol, and corrected for its size", "program": "VASP 6.6.1, with our DFT code for the band gap and the permittivities, our DFT code for the step to the valence-band top, and pydefect 0.10.1 for the correction", "known_error": "Seventeen donors' levels were 0.19 eV from measured ones on average, but the six deeper than 0.1 eV were 0.4 off and the worst 1.7. Any check of this hybrid's levels against measurement, here or in the notes, used r²SCAN's step from the supercell's highest filled level to the valence-band top. None was repeated with the hybrid's own step, which is used here. That step is calculated in our DFT code, and is taken to be the same in VASP."}, "notes": ["Charges from +1 to −1 were calculated, in a supercell of 48 atoms whose images lie 9.7 Å apart. There, at one mean-value k-point, away from Γ, VASP relaxed eleven defect structures with PBEsol, and then, with r²SCAN, the best at each charge that the defect held. A relaxation stops, often at its first step in the second functional, once it is predicted to gain under 4 meV more in the first or 8 meV in the second, and that gain is counted. One that runs out of steps may have up to 50 meV left. The size correction (after Kumagai and Oba) uses a static permittivity of 16.0 to 19.3 by axis.", "Where Zr has a partly filled d or f shell, its levels are less sure, since its structures and spins come from semilocal functionals, and a hybrid too can misplace such a shell.", "Each charge's spin was chosen at a k-point that splits degenerate levels, and in PBEsol unless another came close there, so a higher one may be the true one. Only the nearest neighbours are listed, so longer bonds may be left out.", "The remaining notes are on the crystal's structure and ground state.", "Nd is calculated as trivalent, with its 4f electrons held in the core, so their moment and levels are left out. Its PAW file is pslibrary's, regenerated with an added f projector that was set by agreement with VASP.", "r²SCAN puts Cu's and Ag's filled d levels too high, so such a compound's gap is typically 0.6 to 1.1 eV too narrow, and can close."], "caution": "Some of these results are doubtful; see the notes after them.", "values": {"host_band_gap_eV": 2.33, "stable_charges": [1, 0, -1], "further_charges_may_be_stable": true, "transition_levels": [{"charges": "+1/0", "above_valence_band_eV": 1.78, "below_conduction_band_eV": 0.55}, {"charges": "0/-1", "above_valence_band_eV": 2.25, "below_conduction_band_eV": 0.08}]}, "structure": {"cell": {"a": 6.522, "b": 7.19, "c": 6.863, "beta": 97.74}, "sites": [["Nd", "4e", 0.191, 0.0514, 0.3013], ["Cu", "4e", 0.4232, 0.6594, 0.4465], ["S", "4e", 0.0861, 0.7256, 0.4983], ["S", "4e", 0.4128, 0.1154, 0.7239]], "relaxed_in": "r²SCAN", "starting_structure": "a measured one from the Crystallography Open Database"}, "ground_state": {"method": "r²SCAN", "program": "our DFT code", "energy_above_hull_meV_per_atom": 0, "magnetic_order_without_4f_moments": "none"}, "notes_on_the_results": {"notes": ["VASP then ran DD-RSH-CAM on four of the defect's structures and on the perfect cell, with the atoms held. Those are the states that were stable in r²SCAN or might become so, with any other spin that lay lowest in PBEsol but that neither of the two could hold, and the hybrid hasn't tested any other charge. The valence-band top is the perfect cell's highest level, moved by DD-RSH-CAM's own step from its k-point to the true top, and the gap of 2.3 eV is DD-RSH-CAM's by our DFT code. The 4f electrons of Nd are held in the core, so any band edge, level or trapping that they would bring is left out. The step from the perfect cell's highest filled level to the valence-band top is 0.32 eV, by two DD-RSH-CAM runs in our DFT code on r²SCAN's structures: the perfect supercell at its one k-point, and the crystal's own cell on a k-mesh. Having only one k-point shifts that level, usually downwards through the exact exchange, and counting the step from it cancels that error. DD-RSH-CAM's share of exact exchange falls from 100% at short range to 12% at long range, which is the inverse of the crystal's electronic permittivity, and is half way between at 0.4 Å. In our tests DD-RSH-CAM gives Cu₂O its measured gap, but makes those of CuCl, CuBr and CuI 0.5 to 0.8 eV too wide.", "As the Fermi level rises through the gap, the defect's charge goes from +1 to 0, then −1. (+1/0) lies 1.78 eV above the valence-band top and 0.55 eV below the conduction-band bottom. (0/−1) lies 2.25 eV above the valence-band top and 0.08 eV below the conduction-band bottom.", "Counting from the valence-band top, the study from r²SCAN's energies, in HSE06's gap of 2.1 eV, has (+1/0) at 1.70 eV. That puts (+1/0) 0.37 eV below HSE06's conduction-band bottom. That study's energy at a charge of 0 isn't plain r²SCAN's, whose self-interaction tends to spread a carrier. The trapped electron's energy is taken from its orbital, as calculated in the same structure without that carrier. Not all of that study's levels are settled.", "At a charge of +1, it has 7 S at 2.63 to 3.20 Å and 3 Cu at 3.20 to 3.29 Å, where Nd had 7 S at 2.83 to 3.10 Å and 3 Cu at 3.29 to 3.39 Å. At a charge of 0, with one unpaired electron and 76% of the atoms' spin on one Zr, it has 7 S at 2.67 to 3.22 Å and 3 Cu at 3.21 to 3.28 Å, where Nd had 7 S at 2.83 to 3.10 Å and 3 Cu at 3.29 to 3.39 Å. At a charge of −1, with two unpaired electrons and 66% of the atoms' spin on one Zr, it has 7 S at 2.73 to 3.14 Å and 3 Cu at 3.25 to 3.34 Å, where Nd had 7 S at 2.83 to 3.10 Å and 3 Cu at 3.29 to 3.39 Å.", "With self-interaction taken out, the study in r²SCAN traps an electron 0.37 eV from the conduction-band bottom, at a charge of 0. Methods can differ by half an eV or more on such a carrier, even on one structure.", "No starting structure put a second electron into the first one's distortion, so a state with two may lie lower than any here, which would deepen its level or add one.", "The level (0/−1) lies so near the conduction-band bottom that the charge −1 may not be stable.", "The remaining notes are on the crystal's structure and ground state.", "Learned potentials relaxed some other structures of this formula and put them higher, and DFT didn't calculate them, so one may still be lower."]}, "run_times": {"this_property": ["Our DFT code, r²SCAN DFPT permittivity and Born charges with their ground state (16 atoms, 90 k-points, 384-point k-mesh for the field's response in a reduced basis): 7.3 min on 16 vCPUs (AMD EPYC).", "Our DFT code, RPA@r²SCAN dielectric matrix at one q-point with its ground state (16 atoms, 2 k-points, 1,330 empty bands, 150 eV screening cutoff): 25 s on 16 vCPUs (AMD EPYC).", "Our DFT code, DD-RSH-CAM single point (16 atoms, 54 k-points): 5.4 min on 16 vCPUs (Intel Xeon).", "Our DFT code, DD-RSH-CAM's screened stand-in single point with band energies (16 atoms, 54 k-points, bands at 1 k-point): 2.2 min on 16 vCPUs (AMD EPYC).", "Our DFT code, r²SCAN single point (16 atoms, 36 k-points): 8 s on 4 vCPUs (AMD EPYC 9R45).", "Our DFT code, HSE06 single point with band energies (16 atoms, 54 k-points, bands at 1 k-point): 3.1 min on 16 vCPUs (AMD EPYC).", "Our DFT code, r²SCAN single point with band energies (16 atoms, 60 k-points, bands at 4 k-points): 22 s on 4 vCPUs (AMD EPYC).", "Our DFT code, r²SCAN DFPT Γ-point phonons, permittivity and Born charges with their ground state (16 atoms, 90 k-points, 384-point k-mesh for the field's response in a reduced basis): 13 min on 16 vCPUs (AMD EPYC).", "pydefect, finite-size charge corrections, 19 runs: 2 to 4 s each on 4 vCPUs (AMD EPYC), summing to 59 s.", "Our DFT code, DD-RSH-CAM single point of the perfect supercell for the step to the valence-band top (48 atoms, 1 k-point): 39 s on 16 vCPUs (Intel Xeon).", "Our DFT code, DD-RSH-CAM single point with band edges for the step to the valence-band top (16 atoms, 64 k-points): 73 s on 16 vCPUs (Intel Xeon).", "Its runs, timed or not, include those on the perfect crystal, and the semilocal search for the defect's structures."]}}